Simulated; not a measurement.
{"title": "The residual resistivity of WSi2 (C11b) with vacancies on sites of W, 3.2 for each 100 of all its sites, which is 10% of its W sites", "composition, at.%": {"W": 31.1, "Si": 68.9}, "the perfect crystal": "WSi2 (C11b), I4/mmm (139)", "series": ["The residual resistivity of WSi2 (C11b) with vacancies on sites of W", "The residual resistivity of WSi2 (C11b) with defects, about 3 for each 100 of all the crystal's sites", "The residual resistivity of silicides with vacancies on sites of the other element, about 3 for each 100 of all the crystal's sites"], "method": "The Kubo–Greenwood formula, summed by our own script on the levels and velocities of plane-wave PAW DFT in VASP 6.6.1, in r²SCAN, PBEsol and LDA, all on structures that PBEsol relaxed at 400 eV on 2×2×2 k-points. Each method has one self-consistent run on each cell, on 8 other inequivalent k-points, at 400 eV, with a Gaussian smearing of 0.1 eV and the PBE PAW datasets Si and W. The runs have no spin, and no moments were tried. A periodic cell conducts perfectly by itself, so each one's conductivity, as a mean over directions, was summed with an added scattering rate η of 0.1 to 0.5 eV (a Lorentzian's half width), and fitted to 1/(ρ + aη) + cη. The result is the cells' mean ρ, and the extrapolation is our own. The atoms are at rest, so it leaves out phonons, as well as grain boundaries, surfaces, spin–orbit coupling and localisation beyond the cell.", "structures found by": "Three supercells of different shapes each had 63 W and 126 Si sites. In each, 6 random W atoms were taken out. Each cell was shaken and relaxed on the learned potential PET-MAD, and PBEsol then relaxed its atoms and its cell. The disorder is frozen in, and wasn't annealed. We didn't calculate whether the crystal would hold so much, or would hold it in this form, so a real film may instead have other defects, clusters or a second phase.", "our tests": "We compared about 680 of our results with about 3 defects for each 100 sites, in PBEsol, with the dilute limit by another method and program, which they needn't match exactly. In hosts with ample carriers, about 530 defects with no spin gave a median of 0.99 times that limit, with four fifths between 0.78 and 1.22 times, and all between 0.3 and 2.5. Another 70 weak scatterers, whose limit is under 5 µΩ·cm, gave 0.8 to 2.3 times, and 34 that were run with spin 0.2 to 1.9. In semimetals and other hosts with few carriers, 46 gave 0.1 to 3.3 times. That leaves out the cases that we call unresolved and ten whose guests lay in another place, and no larger amount was compared. The functionals share these errors, so their spread is no bound on them.", "lab check": "This method narrowly passed its lab check on crystals. r²SCAN (or PBEsol, for three with moments) was off by a factor of 1.32 on average, where our limit for passing is 1.35, against the measured residual resistivities of 21 crystals with 2 to 26% of vacancies or solutes. It gave 0.6 to 1.3 times the measured value, but 3.5 times for one nitride whose perfect crystal is unstable. It put in the right order all ten pairs that differ only in amount, and whose measured values differ by over 20%. None had interstitials or exchanged atoms, and none was of NiAl, TiN, Ru, Mo, Rh or Ir.", "doubts": ["Some of these results are doubtful; see the notes after them."], "results": {"r²SCAN": {"the residual resistivity, in µΩ·cm": 340, "the same from each cell alone, µΩ·cm": [600, 245, 176], "the same from η of 0.2 to 0.6 eV, µΩ·cm": 466, "the same for the perfect crystal, which should give zero, µΩ·cm": 1.3, "states at the Fermi level, per eV and atom": 0.09, "the perfect crystal's states there": 0.069}, "PBEsol": {"the residual resistivity, in µΩ·cm": 358, "the same from each cell alone, µΩ·cm": [601, 289, 184], "the same from η of 0.2 to 0.6 eV, µΩ·cm": 484, "the same for the perfect crystal, which should give zero, µΩ·cm": 1.2, "states at the Fermi level, per eV and atom": 0.1, "the perfect crystal's states there": 0.073}, "LDA": {"the residual resistivity, in µΩ·cm": 358, "the same from each cell alone, µΩ·cm": [598, 293, 183], "the same from η of 0.2 to 0.6 eV, µΩ·cm": 484, "the same for the perfect crystal, which should give zero, µΩ·cm": 1.2, "states at the Fermi level, per eV and atom": 0.1, "the perfect crystal's states there": 0.074}}, "the methods' range, as % of their mean": 5, "the resistivity over the number of defects for each 100 of all the sites, µΩ·cm": {"r²SCAN": 110, "PBEsol": 110, "LDA": 110}, "each element's rough share of the states at the Fermi level within the atoms' spheres, in r²SCAN, %": {"W": 75, "Si": 25}, "the relaxed cells, in PBEsol": {"density, g/cm³": 9.3, "the perfect crystal's density, g/cm³": 9.95, "swelling over the perfect crystal with as many sites, % by volume (unsure by 0.5 points or more)": -0.8, "the largest principal strain of any cell against the perfect crystal, at equal volumes, % (unsure by up to 2 points)": 0.6, "rms move of the atoms from their sites, Å": 0.06, "shortest and typical distance from an atom of the first element to the nearest of the second, Å": {"W–W": [3.15, 3.17], "W–Si": [2.56, 2.58], "Si–Si": [2.43, 2.58]}}, "the first cell": {"vectors, Å": [[-11.111, 4.789, 3.92], [6.347, 9.575, 7.839], [1.587, 7.978, -11.758]], "atoms, Å": [["Si", 1.6, 8.02, -9.12], ["Si", 1.65, 8.04, -6.59], ["Si", -1.59, 11.18, -9.13], ["Si", -1.6, 11.16, -6.53], ["Si", -1.66, 4.77, -1.27], ["Si", -1.62, 4.73, 1.28], ["Si", 0.02, 6.4, -5.24], ["Si", -0.02, 6.36, -2.6], ["Si", 1.66, 11.13, -9.09], ["Si", 1.67, 11.15, -6.56], ["Si", 1.56, 4.78, -1.31], ["Si", 1.6, 4.82, 1.31], ["Si", -6.43, 12.81, -5.18], ["Si", -6.42, 12.82, -2.65], ["Si", -6.34, 6.36, 2.61], ["Si", -6.36, 6.38, 5.21], ["Si", -4.78, 7.96, -1.29], ["Si", -4.78, 7.97, 1.3], ["Si", -3.23, 9.53, -5.18], ["Si", -3.24, 9.52, -2.66], ["Si", -3.18, 12.75, -5.23], ["Si", -3.17, 12.75, -2.61], ["Si", -3.17, 6.39, 2.62], ["Si", -3.16, 6.39, 5.22], ["Si", -1.58, 7.98, -1.3], ["Si", -1.57, 7.98, 1.31], ["Si", 0.0, 9.59, -5.22], ["Si", 0.0, 9.59, -2.62], ["Si", 0.03, 12.74, -5.23], ["Si", 0.0, 12.76, -2.63], ["Si", -0.01, 6.36, 2.61], ["Si", 1.6, 14.35, -6.53], ["Si", 1.58, 7.97, -1.3], ["Si", 1.6, 7.99, 1.31], ["Si", 3.16, 9.58, -5.21], ["Si", 3.17, 9.58, -2.62], ["Si", 3.3, 12.89, -5.18], ["Si", 3.23, 12.83, -2.66], ["Si", 3.25, 6.43, 2.65], ["Si", 3.29, 6.47, 5.15], ["Si", -7.93, 11.14, -1.31], ["Si", -7.95, 11.16, 1.3], ["Si", -6.43, 15.89, -5.19], ["Si", -6.41, 15.9, -2.66], ["Si", -6.36, 9.56, 2.62], ["Si", -6.38, 9.54, 5.23], ["Si", -4.79, 11.19, -1.31], ["Si", -4.76, 11.17, 1.3], ["Si", -4.76, 7.98, 6.53], ["Si", -3.19, 15.98, -2.61], ["Si", -3.17, 9.57, 2.63], ["Si", -3.19, 9.59, 5.23], ["Si", -1.61, 11.15, -1.31], ["Si", -1.58, 11.17, 1.3], ["Si", -1.57, 7.99, 6.54], ["Si", 0.0, 15.97, -2.62], ["Si", 0.03, 9.58, 2.62], ["Si", 0.06, 9.58, 5.24], ["Si", 1.61, 11.19, -1.31], ["Si", 1.61, 11.16, 1.31], ["Si", 3.22, 15.96, -5.2], ["Si", 3.23, 15.91, -2.65], ["Si", 3.28, 9.58, 2.64], ["Si", 3.35, 9.57, 5.16], ["Si", 4.77, 11.18, -1.3], ["Si", 4.77, 11.16, 1.3], ["Si", 6.24, 15.85, -5.11], ["Si", 6.33, 15.92, -2.62], ["Si", -6.35, 12.75, 2.62], ["Si", -6.34, 12.77, 5.22], ["Si", -4.75, 14.36, -1.3], ["Si", -4.75, 14.36, 1.31], ["Si", -4.83, 17.58, -1.28], ["Si", -4.82, 17.6, 1.26], ["Si", -4.83, 11.22, 6.57], ["Si", -4.8, 11.2, 9.1], ["Si", -3.16, 12.76, 2.63], ["Si", -3.18, 12.78, 5.23], ["Si", -1.58, 14.36, -1.29], ["Si", -1.57, 14.39, 1.31], ["Si", -1.61, 17.56, -1.32], ["Si", -1.6, 17.55, 1.3], ["Si", -1.59, 11.16, 6.54], ["Si", -1.6, 11.17, 9.14], ["Si", 0.01, 12.77, 2.62], ["Si", 0.0, 12.78, 5.22], ["Si", 1.59, 14.36, -1.3], ["Si", 1.6, 14.34, 1.31], ["Si", 1.62, 17.56, -1.31], ["Si", 1.58, 17.56, 1.28], ["Si", 1.63, 11.19, 6.56], ["Si", 1.64, 11.23, 9.11], ["Si", 3.26, 12.71, 2.65], ["Si", 3.29, 12.68, 5.16], ["Si", 4.77, 14.37, -1.29], ["Si", 4.75, 14.39, 1.31], ["Si", 4.77, 17.56, -1.3], ["Si", -1.57, 7.98, -6.53], ["Si", 4.66, 11.26, 6.63], ["Si", -1.64, 1.67, 1.28], ["Si", 6.26, 12.7, 2.66], ["Si", -0.06, 3.16, -2.65], ["Si", -4.88, 14.36, 6.58], ["Si", -5.03, 14.36, 9.11], ["Si", -3.18, 15.97, 2.61], ["Si", -3.19, 15.94, 5.23], ["Si", -3.24, 12.79, 10.44], ["Si", -7.93, 11.15, -6.53], ["Si", -1.58, 14.38, 6.52], ["Si", -7.97, 4.79, 1.3], ["Si", 0.06, 16.01, 2.67], ["Si", 0.07, 15.98, 5.2], ["Si", -6.37, 3.2, 2.62], ["Si", -4.8, 11.19, -6.53], ["Si", -4.63, 4.66, -1.26], ["Si", -4.72, 4.73, 1.26], ["Si", -3.24, 6.45, -5.19], ["Si", -3.24, 6.44, -2.66], ["Si", -3.17, 19.16, 2.62], ["Si", -9.54, 9.56, -2.6], ["Si", -9.59, 6.35, 2.61], ["Si", -9.55, 6.37, 5.21], ["Si", -7.96, 7.97, -1.29], ["Si", -7.96, 7.97, 1.3], ["Si", -6.3, 9.53, -5.18], ["Si", -6.29, 9.52, -2.65], ["W", 6.32, 9.57, 7.83], ["W", -1.59, 4.8, -3.93], ["W", -0.01, 6.38, -7.85], ["W", 0.0, 3.21, 0.01], ["W", 1.58, 4.79, -3.92], ["W", -6.37, 12.77, -7.83], ["W", -6.37, 6.39, 0.0], ["W", -3.17, 9.58, -7.83], ["W", -4.77, 4.78, 3.91], ["W", -3.18, 6.39, 0.01], ["W", -1.59, 7.98, -3.92], ["W", 0.01, 9.59, -7.84], ["W", -1.6, 4.79, 3.92], ["W", 0.0, 6.39, 0.0], ["W", 1.58, 7.98, -3.92], ["W", 3.19, 12.77, -7.83], ["W", -7.93, 11.17, 3.91], ["W", -7.95, 11.18, -3.91], ["W", -7.96, 7.97, 3.92], ["W", -6.35, 9.57, 0.0], ["W", -4.77, 11.16, -3.92], ["W", -4.76, 7.97, 3.91], ["W", -3.18, 9.56, -0.01], ["W", -1.59, 11.17, -3.92], ["W", -1.57, 7.99, 3.93], ["W", 0.01, 9.58, -0.01], ["W", 1.6, 11.17, -3.93], ["W", 1.61, 7.97, 3.91], ["W", 3.19, 9.57, 0.0], ["W", -6.35, 15.95, 0.01], ["W", -6.36, 12.78, 0.01], ["W", -4.77, 14.35, -3.92], ["W", -4.76, 17.54, -3.92], ["W", -4.76, 11.16, 3.92], ["W", -3.17, 12.76, 0.01], ["W", -1.59, 14.36, -3.92], ["W", -1.59, 17.55, -3.92], ["W", -1.57, 11.17, 3.92], ["W", 0.0, 12.76, 0.0], ["W", 1.61, 14.37, -3.92], ["W", 1.59, 17.56, -3.91], ["W", 1.61, 11.18, 3.92], ["W", 3.19, 12.77, -0.01], ["W", 4.76, 17.56, -3.9], ["W", -4.76, 17.56, 3.92], ["W", -4.77, 14.36, 3.93], ["W", -3.17, 15.95, 0.0], ["W", -3.2, 12.77, 7.84], ["W", -1.6, 14.36, 3.91], ["W", 0.01, 15.97, 0.0], ["W", -0.01, 12.77, 7.84], ["W", 1.6, 14.36, 3.93], ["W", 3.17, 15.96, 0.0], ["W", -3.18, 19.13, 0.0], ["W", -3.24, 15.95, 7.85], ["W", -1.58, 17.56, 3.93], ["W", -0.02, 19.15, 0.0]]}, "notes_on_the_results": {"doubts": ["In r²SCAN, PBEsol and LDA the cells differ so much that the value is over 15% unsure.", "In r²SCAN, PBEsol and LDA a higher range of η moves the value by over 20%.", "In r²SCAN, PBEsol and LDA the cells have so few levels near the Fermi level that the extrapolation is doubtful.", "Above about 300 µΩ·cm, localisation and the functionals' too small gaps matter, so the true value may be far higher.", "The perfect crystal has few or slow carriers, which so few k-points sample poorly, so with few or weak defects the value may be off severalfold."]}, "run_times": ["relaxations with the learned potential PET-MAD, and not DFT, 4 runs (183 to 189 atoms): 27 to 73 s each on 4 vCPUs (AMD EPYC).", "PBEsol relaxation, in VASP, 4 runs (183 to 189 atoms): 219 to 1,166 s each on 32 vCPUs (AMD EPYC).", "r²SCAN single point with optical matrix elements, in VASP, 6 runs (183 to 189 atoms): 702 to 1,877 s each on 32 vCPUs (AMD EPYC, Intel Xeon).", "PBEsol single point with optical matrix elements, in VASP, 6 runs (183 to 189 atoms): 388 to 1,225 s each on 32 vCPUs (AMD EPYC, Intel Xeon).", "LDA single point with optical matrix elements, in VASP, 6 runs (183 to 189 atoms): 657 to 872 s each on 32 vCPUs (AMD EPYC, Intel Xeon)."]}